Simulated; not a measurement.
{"formula": "ScFeSi", "space_group": "Pnma", "property": "pair of antisites", "of": {"defect": "Fe and Si on each other's sites", "charge": 0}, "method": {"name": "r²SCAN supercell, relaxed in a fixed cell", "program": "dft", "known_error": "It wasn't checked against measurement; in our tests larger cells changed it by up to 0.52 eV, and may change it by more where the two atoms aren't neighbours or leave their sites."}, "notes": ["Two nearby atoms of unlike elements, from among Fe, Sc and Si, were exchanged in an antiferromagnetic supercell of 72 atoms that repeats every 10.1 Å, and all atoms were relaxed in the fixed cell.", "The remaining notes are on the crystal's structure and ground state.", "r²SCAN can give a metal moments that are too large, or that the real one lacks, and can choose the wrong order."], "caution": "The crystal's structure or ground state is in some doubt; see the notes after the results.", "structure": {"cell": {"a": 6.605, "b": 3.663, "c": 7.626}, "sites": [["Sc", "4c", -0.0315, 0.25, 0.177], ["Fe", "4c", 0.3676, 0.25, 0.9407], ["Si", "4c", 0.2305, 0.25, 0.6248]], "relaxed_in": "r²SCAN", "starting_structure": "a calculated one from the Materials Project"}, "values": {"energy_to_exchange_two_nearby_atoms_eV": 2.07}, "ground_state": {"method": "r²SCAN", "program": "dft", "energy_above_hull_meV_per_atom": 0, "magnetic_order": "antiferromagnetic"}, "notes_on_the_results": {"notes": ["The cheapest pair is Fe–Si (2.54 Å), whose exchange takes 2.07 eV.", "The mean distance to the atoms that were nearest to each site goes from 2.45 to 2.52 Å with Si on Fe's site (3 Si and 1 Fe) and from 2.45 to 2.45 Å with Fe on Si's site (3 Fe and 1 Si, which end at 2.39 to 2.58 Å).", "The exchanged atoms' moments: Fe +2.5 μB, against −2.4 on its own site. Each is counted in a sphere whose size follows the atom's shortest bond, so part of a change can come from that. It has a net moment of 4.05 μB.", "A learned potential (PET-OMat) gave DFT its first guesses, and found no other low minimum by pushing the atoms around this pair, leaving aside any in which it goes back. Also relaxed: Fe–Si (2.60 Å), at the same energy; Fe–Si (2.44 Å), 0.11 eV higher; Fe–Si (2.40 Å), 0.20 eV higher; Fe–Sc (3.01 Å), 0.21 eV higher; Fe–Si (2.46 Å), 0.24 eV higher; Fe–Sc (3.02 Å), 0.29 eV higher; Fe–Sc (3.18 Å), 0.29 eV higher; Fe–Sc (2.92 Å), 0.30 eV higher; Fe–Sc (3.20 Å), 0.34 eV higher; Fe–Si (2.39 Å), 0.36 eV higher; Fe–Sc (3.00 Å), 0.37 eV higher; Fe–Sc (2.93 Å), 0.46 eV higher; and 1 more. Part of that comparison is only on the relaxation's coarser k-points. Further pairs were relaxed only with that potential, which puts Sc–Si (2.78 Å), Sc–Si (2.80 Å), Sc–Si (2.71 Å) and 3 more higher, though it can misrank them.", "The remaining notes are on the crystal's structure and ground state.", "The crystal's relaxation moved far from the starting structure.", "In its magnetic order, a distortion shifts atoms by up to 0.02 Å, which is averaged out in the structure that is given."]}, "run_times": {"this_property": ["The learned potential PET-OMat, relaxations of a supercell with an antisite pair (72 atoms, 20 defect positions): 60 s on 16 vCPUs (Intel Xeon).", "r²SCAN relaxation in a fixed cell, 18 runs (72 atoms, 16 k-points, spin-polarised): from 83 s (4 steps) to 3.6 min (5 steps) on 16 vCPUs (AMD EPYC), summing to 44 min.", "r²SCAN single point, 35 runs (spin-polarised): from 14 s (24 atoms, 48 k-points) to 7.0 min (72 atoms, 126 k-points) on 16 vCPUs, summing to 66 min.", "Together these used 30 vCPU-hours.", "Its runs, timed or not, include those on the perfect crystal."]}}